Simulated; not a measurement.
{"formula": "FeBO3", "space_group": "R-3c", "property": "the electronic and static permittivities, Born charges and optical vibrations at Γ", "method": {"name": "the dielectric response, starting from the crystal as relaxed in BLYP", "program": "our DFT code", "run_in": "BLYP", "as_run": ["Our DFT code calculated the response to a field and the vibrations at Γ by perturbation theory in BLYP, for the relaxed crystal, in its magnetic order."], "by_quantity": ["birefringence: BLYP, of the electrons alone, at long wavelengths; in size", "refractive index: BLYP, of the electrons alone, at long wavelengths"], "in_general": "Perturbation theory gives the electronic permittivity and, except in most magnets, the Born charges. Where it can't take the ground state's functional, another stands in. Harmonic vibrations give the ions' part. Against measurements, r²SCAN's electronic permittivity was typically 5% off (HSE06's 2%), at worst 31% high or 66% low, and the top frequency 3%. Across 120 crystals, r²SCAN's static permittivity was typically 4% off below 20, and 21% above. Our DFT code gives the electrons' response and force constants. A repeat uses VASP. Our own scripts take slopes where runs give only forces or Berry phases, impose symmetry and sum rules, find the modes, and apply Gonze and Lee's formulas.", "caveats": ["In our tests r²SCAN's ε∞ was 7% above measurement in GaAs, but 29% in Cu₂O, whose band edge has d states."]}, "notes": ["Our DFT code calculated the response to a field and the vibrations at Γ by perturbation theory in BLYP, for the relaxed crystal, in its magnetic order."], "caution": "Some of these results are doubtful; see the notes after them.", "structure": {"cell": {"a": 4.695, "c": 14.853}, "sites": [["Fe", "6b", 0, 0, 0], ["B", "6a", 0, 0, 0.25], ["O", "18e", 0.2956, 0, 0.25]], "relaxed_in": "BLYP", "starting_structure": "a measured one from the Crystallography Open Database"}, "values": {"electronic_permittivity": 11.23, "static_permittivity": 38.1, "refractive_index": 3.351, "birefringence": 0.072, "lowest_optical_vibration_at_Γ_in_cm⁻¹": 175, "highest_vibration_at_Γ_without_the_longitudinal_shift_in_cm⁻¹": 1138, "highest_vibration_at_Γ_with_the_longitudinal_shift_in_cm⁻¹": 1220}, "notes_on_the_results": {"notes": ["Electronic permittivity ε∞, with the ions held: 11.07 in the plane of a and b and 11.55 along c, with a mean of 11.23. Well below the gap and above the vibrations, the mean gives a refractive index of 3.351, and the birefringence is 0.072, with the higher index for a field along c. In BLYP, whose gaps are usually too narrow, the least direct gap is only 0.74 eV, so the index and the figures that follow from it may be too large. In our tests r²SCAN's ε∞ was 7% above measurement in GaAs, but 29% in Cu₂O, whose band edge has d states.", "Born charges in e, as means over directions: Fe +4.99, B +2.84 (principal values +0.85, +3.84 and +3.84), O −2.61 (principal values −3.43, −3.27 and −1.13).", "Static permittivity, with the ions free and the cell held: 34.8 in the plane of a and b and 44.7 along c, with a mean of 38.1. Of the 26.9 that the ions add to the mean, 9.92 comes from the vibration at 175 cm⁻¹ (kinetic energy 51% Fe and 41% O), 6.55 from that at 235 cm⁻¹ (53% Fe and 46% O) and 3.96 from that at 275 cm⁻¹ (87% O and 11% Fe). The polar vibrations' mean frequency, weighted by what each adds and taken over inverse squares, is 209 cm⁻¹.", "Optical vibrations at Γ, without the longitudinal shift, run from 175 to 1138 cm⁻¹, and number 27. The lowest one's kinetic energy is 51% Fe and 41% O, and the highest one's 76% B and 24% O. With the field that a long polar wave brings, the highest frequency in any direction is 1220 cm⁻¹."], "on_the_method": {"caveats": ["In BLYP, whose gaps are usually too narrow, the least direct gap is only 0.74 eV, so the index and the figures that follow from it may be too large."]}}, "run_times": {"this_calculation": ["Our DFT code, BLYP DFPT Γ-point phonons, permittivity and Born charges with their ground state (10 atoms, 448 k-points, 8×8×8 k-mesh for the field's response in a reduced basis, spin-polarised): 3.0 min on 16 vCPUs (AMD EPYC)."]}}